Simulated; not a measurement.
{"formula": "B6P", "space_group": "R-3m", "property": "self-trapping of a carrier as a small polaron", "of": {"carrier": "electron"}, "method": {"name": "r²SCAN supercell at one k-point, searched from several distortions in PBEsol, with the carrier's self-interaction avoided by taking its energy from an orbital of the distorted, neutral cell and its forces from a run with a twentieth of it", "program": "VASP 6.6.1, with our DFT code for the permittivities", "known_error": "In 34 cases in oxides and halides, of which only three were free holes, it agreed with measurement on whether a carrier traps itself."}, "notes": ["A starting distortion around a single atom was calculated for B, and for no other element.", "The remaining notes are on the crystal's structure and ground state.", "The gap in r²SCAN is typically 20 to 30% too narrow, by our tests."], "structure": {"cell": {"a": 5.98, "c": 11.829}, "sites": [["B", "18h", 0.1046, 0.8954, 0.3826], ["B", "18h", 0.1555, 0.8445, 0.5284], ["P", "6c", 0, 0, 0.0949]], "relaxed_in": "r²SCAN", "starting_structure": "a calculated one from the Materials Project"}, "values": {"trapping_energy_eV": 0.0}, "ground_state": {"method": "r²SCAN", "program": "our DFT code", "energy_above_hull_meV_per_atom": 0, "magnetic_order": "none"}, "notes_on_the_results": {"notes": ["The supercell has 112 atoms, and its images lie 10.5 Å apart. In that cell, at one mean-value k-point, away from Γ, VASP relaxed four starting distortions with PBEsol, in which none bound the electron, and then the likeliest of them with r²SCAN. In r²SCAN, at that k-point, the undistorted cell's lowest empty orbital is 53% on B and 47% on P, counting only what lies within spheres about the atoms, which would miss much of it if it is s-like.", "No self-trapped electron was found. From the likeliest starting structure it spread too far to count as localised in both functionals, even when the forces that it exerts on the atoms were artificially increased. So the trapping energy is given as 0. A large polaron, wider than the cell, isn't ruled out."]}, "run_times": {"this_property": ["Our DFT code, r²SCAN single point (14 atoms, 80 k-points): 5 s on 4 vCPUs (Intel Xeon 6975P-C).", "Our DFT code, r²SCAN DFPT Γ-point phonons, permittivity and Born charges with their ground state (14 atoms, 5×5×5 k-mesh, further k-points of its own for the field's response): 17 s on 16 vCPUs (AMD EPYC)."]}}